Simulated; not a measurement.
{"formula": "SrUO4", "space_group": "Pbcm", "property": "lattice thermal conductivity", "of": {"temperature_K": 600}, "method": {"name": "the phonons' Boltzmann equation with three-phonon, four-phonon and isotope scattering, and wave-like tunnelling between branches, on forces from r²SCAN", "program": "The DFT code, phono3py 4.13 and FourPhonon 1.3, with our own scripts for the force constants", "known_error": "In our tests near 300 K, some in PBEsol, crystals that were too anharmonic for this method or had imaginary modes came out at 0.3 to 4 times the measured value."}, "notes": ["The crystal is taken as perfectly ordered, and any mixing of its elements on one kind of site, as in a solid solution, would usually lower the conductivity, and greatly if their masses differ widely.", "An element's sites are numbered in the order in which the structure lists them.", "Wavevectors q are in the reciprocal axes of the conventional cell.", "The vibrations are calculated without spin–orbit coupling, which can shift them with such heavy atoms.", "The remaining notes are on the crystal's structure and ground state.", "A real form can lie above another if it is made at high pressure or temperature. DFT can also misrank two forms, as r²SCAN puts rutile above anatase, and hcp Co above bcc.", "Where empty 5f levels set the gap, that in r²SCAN can be far narrower than a hybrid functional's, and we haven't tested it against measurement.", "With spin–orbit coupling a gap in r²SCAN is usually too narrow, so it needn't be nearer the real one than the gap without."], "caution": "Some of these results are doubtful; see the notes after them.", "values": {"conductivity_W_per_m_K": null}, "structure": {"cell": {"a": 5.515, "b": 7.978, "c": 8.148}, "sites": [["Sr", "4d", 0.4773, 0.1989, 0.25], ["U", "4a", 0, 0, 0], ["O", "4c", 0.1717, 0.25, 0], ["O", "4d", 0.1373, 0.5335, 0.25], ["O", "8e", 0.3009, 0.5808, 0.5798]], "relaxed_in": "r²SCAN", "starting_structure": "a calculated one from the Materials Project"}, "ground_state": {"method": "r²SCAN", "program": "dft", "energy_above_hull_meV_per_atom": 19, "magnetic_order": "none"}, "notes_on_the_results": {"notes": ["The conductivity isn't settled, since at 600 K the calculated widths of its phonons are on average 9.0% of their frequencies, and we trust this perturbation theory only up to 8%. The fitted force constants give no imaginary phonon.", "The solution itself came to 1.36 W/(m K), as a mean over directions. That and the figures below may be far off, and count as no values. In our tests, crystals that were too anharmonic mostly came out at 0.4 to 0.9 times their measured conductivities, but CuI at 4 times. The force constants were fitted to the forces in 58 randomly displaced supercells, with Born charges found by perturbation theory with r²SCAN.", "By direction, the solution came to 1.07 W/(m K) along a, 1.41 along b and 1.59 along c.", "The heat capacity is 2.62 MJ/(m³ K). In displacements as large as classical thermal motion's, the cubic forces are 21% of the harmonic ones. The strongest bonds set that figure, which says little of a loosely held atom. Over all the modes, most of which carry little heat, the phonons' widths are on average 9.0% of their frequencies. Four-phonon collisions make 24% of the scattering of those that carry the heat.", "Half of the heat is carried by phonons below 80 cm⁻¹, and nine tenths below 537, in a spectrum that reaches 833 and whose widest gap runs from 592 to 666. Half is carried by free paths of over 1.5 nm, in modes that hold 3.8% of the heat capacity. Half is carried by phonons that are faster than 2.3 km/s, and half by those that live longer than 0.78 ps. These medians follow whichever modes still carry the heat, so more scattering can raise them.", "By frequency, in steps of 100 cm⁻¹ from zero, the shares of the heat are 56, 11, 7, 5, 6, 7, 1 and 7%, with 1% above 800. By branch, counted from the lowest at each wavevector, the first 6 carry 11, 17, 15, 4, 2 and 1%, and the other 66 together 50%.", "These are the 8 modes with the largest shares of the heat on this mesh of 225 wavevectors, each with its number of equivalent wavevectors, its frequency, speed and lifetime, and their joint share: branch 3 at q = (0, 1/5, 0), ×2, 43 cm⁻¹, 5.0 km/s, 6.2 ps, 4.2%; branch 2 at q = (0, 1/5, 1/5), ×4, 37 cm⁻¹, 2.9 km/s, 7.0 ps, 2.6%; branch 2 at q = (1/9, 1/5, 0), ×4, 27 cm⁻¹, 3.0 km/s, 5.5 ps, 2.1%; branch 3 at q = (1/9, 0, 0), ×2, 30 cm⁻¹, 4.4 km/s, 5.5 ps, 2.1%; branch 3 at q = (0, 0, 1/5), ×2, 44 cm⁻¹, 4.8 km/s, 2.8 ps, 1.7%; branch 2 at q = (1/9, 0, 1/5), ×4, 25 cm⁻¹, 2.5 km/s, 6.4 ps, 1.6%; branch 1 at q = (1/9, 1/5, 1/5), ×8, 28 cm⁻¹, 2.5 km/s, 3.4 ps, 1.6%; branch 2 at q = (0, 0, 1/5), ×2, 19 cm⁻¹, 2.2 km/s, 10 ps, 1.3%. The modes nearest Γ also stand for the longer waves that the mesh misses, so their shares, and those of the lowest frequencies, depend on the mesh. The four-phonon rates are sampled at random, so the lifetime and share of a mode that is scattered mostly that way can be far off.", "It would be 21% higher without four-phonon scattering, 1% higher with one isotope of each element, and 1% lower by relaxation times, which treat every collision as resisting the flow. Tunnelling between modes gives 42% of it, or 0.57 W/(m K), which is left out of the shares of the heat above. Our own correction for the longest sound waves, which phono3py's mesh samples poorly, gives 6% of the conductivity. In grains of 100 nm, whose walls scatter every phonon, it is 1.31 W/(m K), or 96% as much. That includes 0.57 W/(m K) of tunnelling, which was calculated again with the walls' scattering added to the modes' widths. Of the heat in those grains, tunnelling aside, half is carried below 87 cm⁻¹ and nine tenths below 547, and the lowest three branches carry 40%. With tunnelling, the conductivity within such a grain is 1.04 W/(m K) along a, 1.34 along b and 1.55 along c. Tunnelling isn't calculated again for the mean values without four-phonon scattering and with one isotope of each element, but is held at 0.57 W/(m K).", "By the fitted force constants, the lowest optical mode at Γ is 45 cm⁻¹, with 79% of its kinetic energy on O (47% on O2 and 27% on O1) and 21% on Sr; and the lowest mode of the waves that double the cell, at q = (1/2, 0, 0), is 29 cm⁻¹, with 61% of its kinetic energy on U, 26% on O (19% on O3) and 13% on Sr. Under 40 cm⁻¹ the fit can be off by tens of cm⁻¹, and can hide a weak instability. A mode can be low because its atoms are heavy, so these shares needn't show which atom is held most loosely.", "At 600 K its phonons are strongly damped. Heat then also shifts their frequencies, which is left out, and can change the value by a third or more.", "A separate calculation of its harmonic spectrum, by frozen waves, found no imaginary mode at its own wavevectors.", "The remaining notes are on the crystal's structure and ground state.", "The crystal lies 19 meV per atom above another structure of this formula, one from the Materials Project in space group R-3m."]}, "run_times": {"this_property": ["Drawing of randomly displaced supercells: 2 s on 4 vCPUs (Intel Xeon).", "r²SCAN single point, 62 runs: from 10 s (120 atoms, 2 k-points) to 1.9 min (120 atoms, 2×2×2 k-mesh) on 16 vCPUs, summing to 29 min.", "r²SCAN DFPT permittivity and Born charges with their ground state (24 atoms, 48 k-points, 192-point k-mesh for the field's response in a reduced basis): 4.4 min on 16 vCPUs (AMD EPYC).", "phono3py and FourPhonon, phonon Boltzmann transport with three-phonon scattering and randomly sampled four-phonon processes, after a fit of force constants to given forces (24 atoms, 225 three-phonon q-points): 4.2 min on 16 vCPUs (AMD EPYC).", "Together these used 10 vCPU-hours."]}}